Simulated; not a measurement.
{"formula": "YCuSe2", "space_group": "P2/m", "property": "point defect", "of": {"defect": "Zr on Y's site", "site": ["Y", "1f", 0, 0.5, 0.5]}, "method": {"name": "r²SCAN supercell at one k-point, searched from several starting structures in PBEsol, corrected for its size, and set against HSE06's band edges", "program": "VASP 6.6.1, with our DFT code for the band edges and the permittivity, and pydefect 0.10.1 for the correction"}, "notes": ["Charges from +1 to −1 were calculated, in a supercell of 48 atoms whose images lie 9.5 Å apart. There, at one mean-value k-point, away from Γ, VASP relaxed twelve defect structures with PBEsol, and then, with r²SCAN, the best at each charge that the defect held. A relaxation stops, often at its first step in the second functional, once it is predicted to gain under 4 meV more in the first or 8 meV in the second, and that gain is counted. One that runs out of steps may have up to 50 meV left. The size correction (after Kumagai and Oba) uses a static permittivity of 11.6 to 17.1 by axis. Of two sites it is on the one that is lowest at a charge of +1, by 0.45 eV in PBEsol. Its other charges were started only there, and on another site its levels may differ.", "Where Zr has a partly filled d or f shell, its levels are less sure, since r²SCAN misplaces such a shell.", "Only the nearest neighbours are listed, so longer bonds may be left out.", "The remaining notes are on the crystal's structure and ground state.", "r²SCAN puts Cu's and Ag's filled d levels too high, so such a compound's gap is typically 0.6 to 1.1 eV too narrow, and can close."], "caution": "Some of these results are doubtful; see the notes after them.", "structure": {"cell": {"a": 6.448, "b": 4.07, "c": 7.048, "beta": 91.22}, "sites": [["Y", "1a", 0, 0, 0], ["Y", "1f", 0, 0.5, 0.5], ["Cu", "2m", 0.3663, 0, 0.3397], ["Se", "2m", 0.2532, 0, 0.6718], ["Se", "2n", 0.2557, 0.5, 0.1711]], "relaxed_in": "r²SCAN", "starting_structure": "a calculated one from the Alexandria database"}, "values": {"host_band_gap_eV": 1.61, "stable_charges": [1, 0], "transition_levels": [{"charges": "+1/0", "above_valence_band_eV": 1.45, "below_conduction_band_eV": 0.15}], "formation_energy_with_fermi_level_at_valence_band_top_eV": {"+1": -0.32, "0": 1.14, "-1": 3.0}, "formation_energy_with_fermi_level_in_mid_gap_eV": 0.49, "growth_for_these_energies": {"favours_the_defect": "most", "chemical_potentials_from_elements_at_0_K_eV": {"Zr": -3.9, "Y": -4.78}, "in_equilibrium_with": ["the phases into which the crystal would decompose, in its place", "elemental Cu", "solid Cu₃Se₂ from the Materials Project", "solid Y₂Se₃ from the Materials Project", "solid Cu₂ZrSe₃ (structure by analogy)"]}, "unpaired_electrons": {"+1": 0, "0": 1}, "capture_of_a_carrier": {"charge_before": 0, "captures": "hole", "zero_phonon_line_eV": 1.45, "relaxation_energy_eV": 0.18, "mean_phonon_energy_meV": 21, "huang_rhys_factor": 8.4, "classical_barrier_to_nonradiative_capture_eV": 2.31, "emission_peak_if_radiative_eV": 1.28, "emission_width_at_300_K_eV": 0.23}}, "ground_state": {"method": "r²SCAN", "program": "our DFT code", "energy_above_hull_meV_per_atom": 7, "magnetic_order": "none"}, "notes_on_the_results": {"notes": ["Aligned by the mean electrostatic potential, HSE06's valence-band top lies 0.48 eV below r²SCAN's, and its conduction-band bottom 0.07 eV above r²SCAN's, whose gap is 1.05 eV with the supercell's settings. Unless it is said below, a deep level stays put while those edges move, so its depth changes by that edge's shift.", "No negative state was found to be stable in the gap (though the crossing (0/−1) lies only 0.26 eV inside the conduction band).", "At a charge of +1, it has 6 Se at 2.75 to 2.78 Å and 4 Cu at 3.34 Å, where Y had 6 Se at 2.87 Å and 4 Cu at 3.33 Å. At a charge of 0, with one unpaired electron and 66% of the atoms' spin on one Zr, it has 6 Se at 2.77 to 2.81 Å and 4 Cu at 3.31 to 3.35 Å, where Y had 6 Se at 2.87 Å and 4 Cu at 3.33 Å.", "These energies put the crystal 7 meV per atom above its competing phases of other formulas, which is within the functional's error, so it is taken as level with them, which narrows the chemical potentials' range or fixes them.", "At a charge of 0 the defect can capture a hole from the valence-band top, which frees 1.45 eV. The atoms then move, by 1.4 amu^½ Å in mass-weighted distance, and give 0.18 eV to phonons, so the emission peaks at 1.28 eV. Of that relaxation, 0.09 eV is the correction for the cell's size, mostly for the ions' polarisation beyond it. The motion and its forces are only those within the cell. By the forces that set off that motion, the phonons' mean energy is 21 meV, and so the Huang–Rhys factor is 8.4. That makes the band 0.14 eV wide at half its height in the cold, and 0.23 eV at 300 K. The two states' parabolas cross 2.3 eV up, which is the classical barrier to capture without light. Any error in HSE06's gap passes into these energies. Stiff modes rule the phonons' mean energy, so the Huang–Rhys factor is a lower bound. This isn't the light of a transition within Zr's own d or f shells, which wasn't calculated. In our tests in GaN, this method's emission peaks were 0.15 to 0.9 eV too low.", "With the Fermi level less than 0.32 eV above the valence-band top its energy is below zero, so it would form until it had pushed the Fermi level back.", "Another form of this crystal is 4 meV per atom lower, so this one may be unstable to a distortion that this supercell can't hold."], "on_the_method": {"known_error": "Twenty donors' levels were 0.15 eV from measured ones on average, but the seven deeper than 0.1 eV were 0.4 off and the worst 1.4; formation energies were 0.5 eV off for Schottky and Frenkel pairs, nearly all in halides, and a like calculation of neutral oxygen vacancies was 0.8 eV off."}}, "run_times": {"this_property": ["Our DFT code, r²SCAN single point (8 atoms, 48 k-points): 9 s on 4 vCPUs (Intel Xeon).", "Our DFT code, HSE06 single point with band energies (8 atoms, 105 k-points, bands at 3 k-points): 3.4 min on 16 vCPUs (Intel Xeon).", "Our DFT code, r²SCAN single point with band energies (8 atoms, 96 k-points, bands at 4 k-points): 24 s on 4 vCPUs (Intel Xeon).", "Our DFT code, r²SCAN DFPT Γ-point phonons, permittivity and Born charges with their ground state (8 atoms, 128 k-points, 432-point k-mesh for the density and further k-points of its own for the field's response): 4.1 min on 16 vCPUs (Intel Xeon).", "pydefect, finite-size charge corrections, 15 runs: 2 to 3 s each on 4 vCPUs (AMD EPYC), summing to 40 s.", "Its runs, timed or not, include those on the perfect crystal, and any on an element, but not those behind its hull of competing phases."]}}